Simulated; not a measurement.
{"material": "amorphous Zr₅₃Ti₄₇ oxide", "nominal_atomic_percent": {"O": 66.67, "Ti": 15.67, "Zr": 17.67}, "how_its_cells_were_made": "The learned potential PET-MAD-S 1.6 cooled 6 melts of about 102 atoms (starting temperature 3300 to 4000 K) at 73 to 89 K/ps, with its pressure corrected to DFT's, to 45% of their starting temperature, and then to 300 K in a few ps. VASP, in r²SCAN+rVV10 without spin, then relaxed each glass's atoms and volume at 0 K. Springs kept the hot anions from pairing. So fast a quench leaves more disorder than a real glass has, and the composition may really crystallise or unmix.", "cell": "Number 5 of 6. One cell's values scatter about the glass's.", "atoms_in_the_cell": {"O": 68, "Ti": 16, "Zr": 18}, "structure": {"method": "A learned potential's quench, last relaxed in r²SCAN+rVV10 by our DFT code.", "cubic_cell_side_angstrom": 10.621, "positions_angstrom": {"O": [[5.91, 2.08, 3.32], [0.64, 4.75, 9.11], [5.7, 3.09, 8.27], [5.37, 4.49, 2.02], [2.39, 7.32, 8.61], [2.67, 10.45, 0.37], [3.63, 9.27, 3.98], [9.71, 3.98, 6.01], [1.69, 8.1, 5.57], [7.31, 2.73, 1.17], [1.79, 9.22, 2.44], [0.57, 2.39, 8.27], [0.8, 8.49, 10.51], [5.17, 4.11, 5.41], [0.53, 6.24, 7.1], [10.35, 8.33, 7.93], [9.6, 1.83, 3.28], [4.63, 6.94, 7.25], [2.88, 0.18, 5.73], [5.9, 1.38, 5.94], [6.6, 7.72, 9.01], [3.54, 6.79, 2.55], [3.3, 1.92, 8.19], [7.56, 10.62, 7.86], [9.88, 10.42, 8.89], [10.49, 9.27, 4.36], [6.74, 6.47, 0.77], [1.98, 10.44, 8.43], [5.55, 1.49, 10.37], [1.68, 5.16, 5.26], [1.26, 0.74, 3.76], [0.16, 4.24, 3.41], [10.29, 10.39, 1.7], [8.48, 1.52, 5.93], [7.39, 4.46, 10.09], [0.74, 6.71, 2.84], [6.77, 5.29, 7.16], [7.46, 0.15, 1.52], [1.64, 5.0, 0.91], [8.29, 8.67, 6.26], [8.83, 6.51, 8.69], [3.61, 2.25, 4.17], [4.74, 5.43, 9.61], [3.55, 7.34, 0.31], [1.62, 2.63, 5.88], [10.1, 3.48, 0.84], [8.53, 1.59, 9.89], [8.16, 10.33, 4.32], [6.5, 6.63, 4.66], [3.27, 3.49, 10.35], [8.69, 8.8, 10.46], [4.47, 9.61, 8.31], [8.51, 8.18, 2.44], [7.55, 3.95, 4.57], [5.95, 9.59, 5.14], [3.79, 6.4, 4.98], [3.05, 4.37, 3.06], [8.61, 5.11, 2.41], [5.91, 8.48, 2.63], [2.93, 4.64, 7.52], [9.19, 6.53, 4.81], [8.11, 3.02, 8.03], [10.06, 6.52, 0.57], [1.84, 2.27, 1.84], [5.19, 9.23, 0.18], [0.14, 0.53, 6.34], [4.58, 0.25, 2.31], [0.54, 1.21, 0.07]], "Ti": [[6.05, 1.21, 1.59], [9.15, 4.73, 4.41], [7.05, 2.66, 9.67], [7.22, 0.01, 6.04], [2.36, 6.0, 3.73], [7.18, 5.92, 8.85], [7.15, 4.81, 1.37], [0.81, 10.14, 9.73], [5.43, 5.97, 5.84], [1.89, 9.61, 4.45], [9.79, 0.54, 4.57], [4.84, 3.53, 3.68], [4.08, 3.86, 8.7], [10.53, 5.16, 1.71], [1.93, 1.15, 6.99], [1.46, 0.47, 1.75]], "Zr": [[6.97, 3.18, 6.33], [4.63, 0.43, 4.45], [10.21, 7.84, 5.93], [7.36, 8.32, 4.1], [0.38, 6.81, 9.21], [2.63, 6.61, 6.69], [8.43, 8.83, 8.48], [4.44, 7.78, 9.15], [7.03, 8.49, 0.87], [3.7, 5.39, 0.92], [3.96, 0.41, 9.45], [9.17, 1.54, 1.25], [9.39, 1.44, 7.84], [3.93, 8.78, 1.88], [1.65, 2.88, 3.82], [1.19, 3.21, 10.35], [10.45, 8.27, 1.78], [0.78, 4.18, 7.03]]}}, "density": {"method": "The volume that VASP's r²SCAN+rVV10 gave after the learned potential's quench.", "known_error": "It was 4% from the measured density (root mean square) in 45 oxide glasses and dense films.", "g_per_cm3": 4.85}, "thermal_conductivity": {"method": "Calculated by the harmonic theory of Allen and Feldman, in r²SCAN+rVV10 without spin, by our plane-wave PAW DFT code. That relaxed the cell's atoms again at its volume, to 0.003 eV/Å, and found its force constants by perturbation theory, at 500 eV and Γ. They were interpolated to 4×4×4 wavevectors, with the long-ranged forces of the Born charges. A mode's diffusivity sums its couplings to the others by the heat flux, and we gave that sum's delta function a Gaussian's standard deviation of 1.2 meV, which is four spacings of the lower half of the modes. The modes have Bose–Einstein statistics, and the structure is frozen at every temperature. Anharmonicity, the long free paths of sound waves, any electrons' heat and a film's interfaces are left out.", "known_error": "It usually reads low, and it failed its check on films. For about 55 bulk oxide glasses at room temperature, it gave a median 0.8 of the measured value, and 0.65 to 1.1 for eight in ten. About a quarter of those were measured as diffusivities, which we multiplied by our own heat capacities. For 19 oxide and nitride films the median was 0.8 too, but that range was 0.5 to 1.6, and it predicted the changes between one laboratory's films no better than assuming none. In–Zn and In–Ga–Zn oxides read 0.45 to 0.75, and no oxide of Hf or Zr could be checked. Other temperatures are nearly unchecked, and the cold values can be much lower still, as Si₃N₄'s was at 100 K.", "at_300_k_w_per_m_k": 1.07, "along_x_y_and_z_at_300_k_w_per_m_k": [1.03, 1.03, 1.15], "by_temperature_w_per_m_k": {"100 K": 0.483, "150 K": 0.705, "200 K": 0.868, "250 K": 0.985, "300 K": 1.07, "400 K": 1.17, "500 K": 1.23, "600 K": 1.27}}, "dielectric_response": {"method": "Perturbation theory in r²SCAN+rVV10 by our DFT code, on a shifted 2×2×2 mesh, with the ions' part from the harmonic modes at Γ. One soft mode can dominate that part in a cell.", "known_error": "These weren't themselves checked against measurements. In 356 oxide cells both constants were a median 2% above those of a method in VASP, whose static constant erred by about 25% against measured oxides. That one was 1.6 to 1.8 times too high for five of nine films with much La or Zr, and only 0.4 to 0.6 of the four highest measured constants, those of Nb₂O₅, SrTa₂O₆, LaLuO₃ and a bismuth borate.", "electronic_dielectric_constant": 5.12, "static_dielectric_constant": 27.5, "mean_born_charges_e": {"O": -2.58, "Ti": 4.92, "Zr": 5.37}}, "run_times": ["r²SCAN+rVV10 relaxation, perturbation theory with a field and Allen–Feldman sums in our DFT code (102 atoms): 554 s on 16 vCPUs (AMD EPYC)."]}